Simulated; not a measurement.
{"formula": "C24H20BCs", "space_group": "I-42m", "property": "relaxed structure and formation energy", "method": {"name": "r²SCAN+rVV10", "program": "dft", "known_error": "On molecular and organic crystals with hydrogen in our tests, none with a Hubbard U, it put 14 formation energies 0.1 eV per atom below their measured enthalpies, and made volumes 5% too small, on average. Its competing phases and elements may have used one too. Put on one zero, their energies agreed within 0.13 meV per atom in nine of ten, but about one magnetic run in fifty ended in another state."}, "notes": ["The hull is built from a list of measured and predicted phases of these elements, in the same method. Most of those were relaxed by a learned potential and then loosely by DFT, which in a few left the potential's cell as it was.", "The formation energy leaves out zero-point energy, which matters with so much hydrogen.", "An organic compound can lie far above the hull and still keep, since its bonds change only over high barriers.", "The groups are judged by their atoms' distances, and leave out bonds to metals.", "A label such as C1 counts that element's sites, in the structure's order.", "Our list of phases has no other structure of this formula, so none was compared.", "The gap in r²SCAN+rVV10 is typically 20 to 30% too narrow, by our tests."], "values": {"formation_energy_eV_per_atom": -0.041, "energy_above_hull_meV_per_atom": 133, "cohesive_energy_eV_per_atom": 5.23, "band_gap_eV": 4.01, "gap_is_direct": false, "least_direct_gap_eV": 4.06, "density_g_per_cm3": 1.49, "volume_Å3_per_atom": 10.98, "magnetic_order": "none", "covalent_groups_of_non_metals_per_formula_unit": {"C24H20B": 1}, "dimensions_of_bonding": 1, "is_polar": false, "nearest_neighbours_Å": {"C–H": 1.08, "C–C": 1.39, "B–C": 1.64, "Cs–C": 3.4}, "neighbours": {"Cs": "24 C at 3.40 to 3.49 Å", "B": "4 C at 1.64 Å", "C1": "2 C at 1.41 Å (116° apart), 1 B at 1.64 Å and 1 Cs at 3.40 Å", "C2, C3 and C4": "1 H at 1.08 to 1.09 Å, 2 C at 1.39 to 1.41 Å (C–C–C 119 to 122°) and 1 Cs at 3.41 to 3.49 Å", "H1, H2 and H3": "1 C at 1.08 to 1.09 Å"}, "lowest_mixture_of_other_formulas": [{"formula": "CH4", "space_group": "I-43m", "share_of_atoms": 0.435, "formation_energy_eV_per_atom": -0.258, "structure_is_from": "the Materials Project"}, {"formula": "C", "share_of_atoms": 0.435}, {"formula": "CsBH4", "space_group": "P4/nmm", "share_of_atoms": 0.13, "formation_energy_eV_per_atom": -0.476, "structure_is_from": "our own calculations"}], "energy_above_that_mixture_meV_per_atom": 133}, "measured": ["Measured at 295 K: a = 11.285 Å and c = 8.425 Å (Behrens et al., Organometallics, 2012; COD 4067941). The relaxed volume is 5.8% smaller. In the measured cell, the relaxed fractional coordinates put every atom but H within 0.09 Å of its measured place, and every H within 0.27 Å. A measured place of H is often rough, above all where it was found with X-rays, which hardly see H and put it too near the atom that it is bonded to.", "Measured: volume 11.29 Å³/atom (100 K, diffraction).", "Measured: volume 11.66 Å³/atom (295 K, diffraction)."], "structure": {"cell": {"a": 11.036, "c": 8.295}, "sites": [["Cs", "2a", 0, 0, 0], ["B", "2b", 0, 0, 0.5], ["C", "8i", 0.0829, 0.0829, 0.3785], ["C", "8i", 0.2116, 0.2116, 0.1347], ["C", "16j", 0.0408, 0.1933, 0.3154], ["C", "16j", 0.1032, 0.2568, 0.1963], ["H", "8i", 0.2408, 0.2408, 0.5393], ["H", "16j", 0.0447, 0.2295, 0.6418], ["H", "16j", 0.0662, 0.341, 0.1496]], "relaxed_in": "r²SCAN+rVV10", "before_relaxation": {"source": "a measured one from the Crystallography Open Database", "space_group": "I-42m", "cell": {"a": 11.285, "c": 8.425}, "sites": [["Cs", "2a", 0, 0, 0], ["B", "2b", 0, 0, 0.5], ["C", "8i", 0.0814, 0.0814, 0.3798], ["C", "8i", 0.2086, 0.2086, 0.1425], ["C", "16j", 0.0413, 0.1894, 0.3174], ["C", "16j", 0.103, 0.2518, 0.2008], ["H", "8i", 0.2498, 0.2498, 0.5651], ["H", "16j", 0.0295, 0.2208, 0.6446], ["H", "16j", 0.0727, 0.3229, 0.1622]]}}, "notes_on_the_results": {"notes": ["DFT reaches this structure both by itself and after a learned potential has taken the relaxation's first steps. No distortion of lower symmetry was looked for, except any that an order of spins or orbitals brings, so the crystal may be unstable against one.", "Its volume ends 6% smaller than in the measured structure from which it began. The calculation leaves out thermal and zero-point expansion.", "The strongest bonds, judged by their lengths, form chains, and the shortest contact between those is H–H at 2.33 Å. Between atoms other than H it is C–C at 3.80 Å.", "The formation energy is relative to bcc Cs, α-rhombohedral B, graphite and H₂ molecules.", "No moments survive from a start with parallel spins.", "The band gap is indirect, from the zone-boundary point k = (0.5, 0, 0.5) to a point near k = (0, 0, 0.38). At their nearest, the two edges' k-points lie 0.30 Å⁻¹ apart. The least direct gap lies at a point near k = (0.07, 0, 0.47). Here k is in the reciprocal axes of the conventional cell."]}, "run_times": {"relaxation_and_ground_state": ["The learned potential PET-MAD, first guess at the structure, which DFT may not use (46 atoms): 15 s on 4 vCPUs (Intel Xeon).", "r²SCAN+rVV10 single point, 2 runs (46 atoms, 3×3×3 k-mesh, spin-polarised): 13 to 15 s each on 16 vCPUs (AMD EPYC).", "r²SCAN+rVV10 relaxation, 4 runs (46 atoms): from 13 s (3×3×3 k-mesh, 7 steps) to 18 s (3×3×3 k-mesh, 8 steps) on 16 vCPUs (AMD EPYC), summing to 63 s.", "r²SCAN+rVV10 single point with band energies, 2 runs (46 atoms, 3×3×3 k-mesh): 14 s (bands at 24 k-points) and 17 s (bands at 40 k-points) on 16 vCPUs (AMD EPYC).", "Together these used 34 vCPU-minutes."]}}